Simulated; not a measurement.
{"formula": "RuAsTe", "space_group": "P2_1/c", "property": "point defect", "of": {"defect": "O on Te's site"}, "method": {"name": "HSE06 supercell at one k-point, with the atoms held where r²SCAN left them after a search in PBEsol, and corrected for its size", "program": "VASP 6.6.1, with our DFT code for the band gap and the permittivities, and pydefect 0.10.1 for the correction"}, "notes": ["Charges from +4 to −2 were calculated, in a supercell of 48 atoms whose images lie 9.5 Å apart. There, at one mean-value k-point, away from Γ, VASP relaxed 24 defect structures with PBEsol, and then, with r²SCAN, the best at each charge that the defect held. A relaxation stops, often at its first step in the second functional, once it is predicted to gain under 4 meV more in the first or 8 meV in the second, and that gain is counted. One that runs out of steps may have up to 50 meV left. The size correction (after Kumagai and Oba) uses a static permittivity of 23 to 28 by axis.", "This method has missed carriers that trap themselves on low-spin Co in its oxides, so it may miss one on Ru here, and a level near a band edge may in truth be deeper.", "An electron that might trap itself beside it wasn't sought. Only the nearest neighbours are listed, so longer bonds may be left out."], "caution": "Some of these results are doubtful; see the notes after them.", "values": {"host_band_gap_eV": 1.64, "stable_charges": [1, 0, -1], "transition_levels": [{"charges": "+1/0", "above_valence_band_eV": 0.04, "below_conduction_band_eV": 1.6}, {"charges": "0/-1", "above_valence_band_eV": 1.1, "below_conduction_band_eV": 0.54}]}, "structure": {"cell": {"a": 6.396, "b": 6.327, "c": 6.439, "beta": 113.39}, "sites": [["Ru", "4e", 0.215, 0.009, 0.2056], ["As", "4e", 0.1462, 0.1436, 0.8309], ["Te", "4e", 0.344, 0.6247, 0.134]], "relaxed_in": "r²SCAN", "starting_structure": "a calculated one from the Materials Project"}, "ground_state": {"method": "r²SCAN", "program": "our DFT code", "energy_above_hull_meV_per_atom": 0, "magnetic_order": "none"}, "notes_on_the_results": {"notes": ["VASP then ran HSE06 on five of the defect's structures and on the perfect cell, with the atoms held. Those are the states that were stable in r²SCAN or might become so, and the hybrid hasn't tested any other charge. The valence-band top is the perfect cell's highest level, moved by r²SCAN's step from its k-point to the true top, and the gap of 1.6 eV is HSE06's by our DFT code. These values leave out spin–orbit coupling, which narrows the ground state's gap by 0.04 eV.", "As the Fermi level rises through the gap, the defect's charge goes from +1 to 0, then −1. (+1/0) lies 0.04 eV above the valence-band top and 1.60 eV below the conduction-band bottom. (0/−1) lies 1.10 eV above the valence-band top and 0.54 eV below the conduction-band bottom.", "Counting from the valence-band top, the study from r²SCAN's energies, in the same gap, has (+2/0) at 0.18 eV; (0/−1) at 1.35 eV.", "At a charge of 0, it has 1 As at 1.83 Å and 1 Ru at 2.84 Å, where Te had 3 Ru at 2.67 to 2.69 Å and 1 As at 2.71 Å (of which 2 Ru are now 2.90 Å away), and lies 0.6 Å off the site. At a charge of −1, with one unpaired electron and 51% of the atoms' spin on one Ru, it has 1 As at 1.81 Å and 2 Ru at 2.81 to 2.85 Å, where Te had 3 Ru at 2.67 to 2.69 Å and 1 As at 2.71 Å (of which 1 Ru is now 3.08 Å away), and lies 0.6 Å off the site. At a charge of +1, with one unpaired electron and 87% of the atoms' spin on one O and two Ru, it has 2 Ru at 2.06 Å, where Te had 3 Ru at 2.67 to 2.69 Å and 1 As at 2.71 Å (of which 1 Ru is now 3.40 Å away and 1 As is now 3.42 Å away), and lies 0.8 Å off the site.", "At a charge of +3, HSE06 leaves a force of 0.7 eV/Å, net of any in the perfect cell, on an atom of a localised state that misses being stable by 0.00 eV, so that state might gain up to some tenths of an eV by relaxing.", "The level (+1/0) lies so near the valence-band top that the charge +1 may not be stable.", "The remaining notes are on the crystal's structure and ground state.", "Without spin–orbit coupling, a narrow gap in r²SCAN of a compound of Sb, Te, Hg or Tl can be too wide as well as too narrow."], "on_the_method": {"known_error": "This sort of defect wasn't checked systematically, but donors' levels deeper than 0.1 eV were 0.3 eV from measured ones on average, and anion vacancies' 0.5 eV."}}, "run_times": {"this_property": ["Our DFT code, r²SCAN single point (12 atoms, 40 k-points): 11 s on 4 vCPUs (Intel Xeon 6975P-C).", "Our DFT code, HSE06 single point with band energies (12 atoms, 72 k-points, bands at 6 k-points): 6.1 min on 16 vCPUs (Intel Xeon).", "Our DFT code, r²SCAN single point with band energies (12 atoms, 80 k-points, bands at 4 k-points): 11 s on 4 vCPUs (Intel Xeon).", "Our DFT code, r²SCAN DFPT Γ-point phonons, permittivity and Born charges with their ground state (12 atoms, 96 k-points, further k-points of its own for the field's response): 6 s on one H100 GPU.", "pydefect, finite-size charge corrections, 32 runs: 2 to 3 s each on 4 vCPUs, summing to 69 s.", "Its runs, timed or not, include those on the perfect crystal, and the semilocal search for the defect's structures."]}}